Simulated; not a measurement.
{"formula": "MgAg2", "space_group": "Cmcm", "property": "electric field gradients and quadrupole couplings", "method": {"name": "r²SCAN", "program": "dft", "known_error": "In our tests on 74 crystals, 83 quadrupole couplings of various elements lay typically 10% from the measured ones, and within 25% four times in five, though small ones can be far off."}, "notes": ["The gradients are for atoms at rest. Vzz is the tensor's principal value of largest size. A coupling is the size of eQVzz/h, for the isotope's tabulated quadrupole moment Q (Stone, IAEA, INDC(NDS)-0833, 2021). A site's number counts its element's sites in the structure's order."], "caution": "Some of these results are doubtful; see the notes after them.", "values": {"sites": {"Mg": {"Vzz_1e21_V_per_m2": -0.06, "asymmetry": 0.27, "Vzz_axis": "along a", "isotope": "25Mg", "quadrupole_coupling_size_MHz": 0.287, "highest_NQR_line_MHz": 0.085}, "Ag1": {"Vzz_1e21_V_per_m2": -2.44, "asymmetry": 0.8}, "Ag2": {"Vzz_1e21_V_per_m2": 3.05, "asymmetry": 0.08}}}, "structure": {"cell": {"a": 3.23, "b": 14.177, "c": 4.641}, "sites": [["Mg", "4c", 0, 0.0981, 0.25], ["Ag", "4c", 0, 0.4332, 0.25], ["Ag", "4c", 0, 0.7658, 0.25]], "relaxed_in": "r²SCAN", "starting_structure": "a calculated one from the Alexandria database"}, "ground_state": {"method": "r²SCAN", "program": "dft", "energy_above_hull_meV_per_atom": 20, "magnetic_order": "none"}, "notes_on_the_results": {"notes": ["At Mg, a coarser mesh of k-points changes the gradient by 15%.", "At Ag1 and Ag2, a coarser mesh of k-points may change the gradient by up to a quarter, or by 0.04 × 10²¹ V/m² where it is small.", "Where the asymmetry is near 1, Vzz's sign and axis say little.", "The remaining notes are on the crystal's structure and ground state.", "Another structure of this formula, one from the Materials Project in space group Cmcm too but with its atoms arranged differently, lies 6 meV per atom below the crystal."]}, "run_times": {"this_property": ["r²SCAN single point with electric field gradients (6 atoms, 4,200 k-points): 24 s on 16 vCPUs (Intel Xeon).", "r²SCAN single point with electric field gradients (6 atoms, 1,800 k-points): 39 s on 4 vCPUs (Intel Xeon).", "Together these used 9.0 vCPU-minutes."]}}